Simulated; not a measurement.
{"reaction": "ZnH(NMe2) → ZnH2 + MeN=CH2", "what": "β-Hydride elimination from NMe2 in (dimethylamido)hydridozinc, in the gas", "ligands": {"NMe2": "dimethylamido"}, "about": "Each species is calculated as one uncharged molecule in vacuum, in its lowest form found, whatever its form in a real solid, liquid or vapour. Molecules are chosen to fill series, and some have never been made.", "series": ["β-Hydride elimination from NMe2 in MH(NMe2), in the gas", "β-Hydride elimination from X in ZnHX, in the gas", "β-Hydride elimination from NMe2 in Zn(NMe2)Z, in the gas"], "method": {"program": "The DFT code, in Gaussian basis sets, with all electrons and scalar relativity (X2C).", "structures": "Shapes, conformers and spins were searched with the learned potential OrbMol-v2. The lowest few of each spin were then relaxed in PBE0-D3(BJ), which also gave the harmonic vibrations. That used x2c-TZVPPall on C and H, and the energies' basis on other atoms.", "energies": "Single points on those structures, each with a search for lower electronic states, in x2c-TZVPPall (quadruple zeta from K on) with added diffuse functions, and with no counterpoise correction. Open shells are unrestricted, and so is a singlet where that lowers it. Each species has the spin that is lowest in ωB97M-V, which is the main method. ωB97M(2) is a double hybrid.", "CCSD(T)": "On restricted Hartree–Fock orbitals, in x2c-TZVPPall, plus MP2's change on going to x2c-QZVPPall with added diffuse functions. Hf to Hg instead have cc-pwCVTZ-PP and cc-pwCVQZ-PP, with core potentials. The valence is correlated, with any shells just under it, and the rest is frozen. It isn't extrapolated to a complete basis.", "thermal_terms": "An ideal gas at 1 bar, of rigid rotors with PBE0-D3(BJ)'s unscaled harmonic vibrations. The entropy of modes under about 100 cm⁻¹ is damped by Grimme's formula. Only one conformer counts, so entropies and free energies of floppy molecules are rough. All the methods share these terms, and the spin–orbit shift.", "charges_and_bond_orders": "Intrinsic charges and spin populations come from the DFT code's own form of intrinsic atomic orbitals, and bond orders are Wiberg–Mayer indices in similar orbitals.", "spin_orbit_coupling": "Only degenerate radicals' first-order lowering is counted, from their PBE0 orbitals, or for a free atom from the DFT code's built-in PBE atom."}, "check_against_measurements": "This kind of step is unchecked, as the check had no such case. On 16 measured enthalpies of reductive elimination (of H2, CH4, SiH4 or a halogen, mostly from groups 13 and 14), ωB97M-V is off by a mean of 11 kJ/mol (3.7%), and passes the marks that were set beforehand.", "check_of_the_search": "Of 139 random reactions that were searched again, with 2.5 times the effort and other random starts, 0 of 263 species and 2 of 32 saddles came out over 4 kJ/mol lower. The largest fall in a barrier was 41 kJ/mol (13%). The reaction enthalpies moved by a mean of 0.1 kJ/mol (0.04%). That leaves out 1 whose repeat hadn't ended.", "products_less_reactants": {"enthalpy_at_298_K_kJ_per_mol": {"ωB97M-V": 102.5, "PBE0-D3(BJ)": 115.6, "r²SCAN-D4": 112.3, "ωB97M(2)": 109.9, "CCSD(T)": 112.5}, "agreement": "The 5 values agree on its sign. They span 13 kJ/mol, or 13% of ωB97M-V's.", "its_parts_kJ_per_mol": {"ωB97M-V electronic energy": 119.5, "spin–orbit shift": 0.0, "PBE0-D3(BJ) zero-point energy": -19.9, "heating to 298 K": 2.9}, "PBE0-D3(BJ)_entropy_at_298_K_J_per_mol_K": 138, "ωB97M-V_Gibbs_energy_at_1_bar_kJ_per_mol": {"298 K": 61, "500 K": 33, "700 K": 5}, "D3(BJ)_dispersion's_part_of_PBE0's_value_kJ_per_mol": 6.8}, "barrier": {"path": "One step, in the reactant's spin, in which a hydrogen moves from the ligand's β carbon to the centre, through a four-membered ring. No other mechanism was searched, and one may be faster.", "search": "It's the lowest found in 16 tries with the learned potential OrbMol-v2, refined in PBE0-D3(BJ). It was followed downhill to both sides in PBE0-D3(BJ) too.", "check_against_measurements": "This reaction counts as unchecked, as the check had too few cases like it. A check on 9 measured activation energies (of β-hydride elimination from alkyls of B, Al and Ga, and of the decay of SiH4, Si2H6 and GeH4) missed its marks, as only 5 gave a saddle in PBE0. With ωB97M-V added for such saddles, 9 of the same cases give one, and ωB97M-V is off by a mean of 10 kJ/mol (6.3%), and most on Si2H6, whose saddle lies under its products. Its changes between like molecules are 83% off, and too few are clear for a verdict.", "from_the_separate_reactants_to_the_saddle_without_tunnelling": {"enthalpy_at_298_K_kJ_per_mol": {"ωB97M-V": 173.3, "PBE0-D3(BJ)": 169.9, "r²SCAN-D4": 157.5, "ωB97M(2)": 176.3, "CCSD(T)": 168.6}, "agreement": "The 5 values agree on its sign. They span 19 kJ/mol, or 11% of ωB97M-V's.", "its_parts_kJ_per_mol": {"ωB97M-V electronic energy": 190.3, "spin–orbit shift": 0.0, "PBE0-D3(BJ) zero-point energy": -16.2, "heating to 298 K": -0.7}, "PBE0-D3(BJ)_entropy_at_298_K_J_per_mol_K": 5, "ωB97M-V_Gibbs_energy_at_1_bar_kJ_per_mol": {"298 K": 172, "500 K": 171, "700 K": 169}, "D3(BJ)_dispersion's_part_of_PBE0's_value_kJ_per_mol": -0.8}, "saddle_in_PBE0-D3(BJ)": {"imaginary_wavenumber_cm⁻¹": 698, "breaking": [{"bond": "C–H", "length_Å": 1.647, "order": 0.43}, {"bond": "Zn–N", "length_Å": 2.068, "order": 0.14}], "forming": [{"bond": "Zn–H", "length_Å": 1.678, "order": 0.18}], "moving_hydrogen's_intrinsic_charge_e": -0.37, "centre's_intrinsic_charge_e": 1.23, "atoms_Å": "Zn 0.000 0.000 0.000; H 0.663 -1.078 0.823; C -1.220 1.601 -0.891; N -1.339 1.514 0.436; C -0.609 2.538 1.162; H 0.067 0.766 -1.492; H -0.857 2.511 -1.379; H -1.922 1.026 -1.491; H -0.926 3.543 0.861; H 0.484 2.492 1.007; H -0.792 2.427 2.230"}}, "rates": {"method": "Transition-state theory for this one path, with no tunnelling or recrossing. It's capped where the step or its reverse would outrun the collisions of hard spheres 5 Å across. It's the forward rate alone, in the high-pressure limit, so a small molecule at a reactor's pressure can be far slower, and a surface far faster. The rates aren't checked against measurements, and an error of 10 kJ/mol changes one 8-fold at 300 °C. The methods share their entropies, whose error can be tenfold too, and isn't in the spread.", "200 °C": {"log10_of_the_rate_per_s": {"ωB97M-V": -5.9, "PBE0-D3(BJ)": -5.5, "r²SCAN-D4": -4.1, "ωB97M(2)": -6.2, "CCSD(T)": -5.3}, "spread_across_methods_in_powers_of_ten": 2.1, "in_ωB97M-V": {"set_by": "the saddle", "ΔH_kJ_per_mol": 173, "log10_of_the_prefactor_of_exp(−ΔH/RT)_per_s": 13.3}}, "300 °C": {"log10_of_the_rate_per_s": {"ωB97M-V": -2.4, "PBE0-D3(BJ)": -2.1, "r²SCAN-D4": -1.0, "ωB97M(2)": -2.7, "CCSD(T)": -2.0}, "spread_across_methods_in_powers_of_ten": 1.7, "in_ωB97M-V": {"set_by": "the saddle", "ΔH_kJ_per_mol": 173, "log10_of_the_prefactor_of_exp(−ΔH/RT)_per_s": 13.4}}, "400 °C": {"log10_of_the_rate_per_s": {"ωB97M-V": 0.0, "PBE0-D3(BJ)": 0.2, "r²SCAN-D4": 1.2, "ωB97M(2)": -0.2, "CCSD(T)": 0.4}, "spread_across_methods_in_powers_of_ten": 1.5, "in_ωB97M-V": {"set_by": "the saddle", "ΔH_kJ_per_mol": 173, "log10_of_the_prefactor_of_exp(−ΔH/RT)_per_s": 13.4}}}, "species": [{"species": "ZnH(NMe2)", "name": "(dimethylamido)hydridozinc", "formula": "C2H7NZn", "spin": "singlet", "starts_relaxed": {"by the learned potential": 24, "by DFT, until clearly higher": 1}, "in_PBE0-D3(BJ)": {"bonds_to_the_centre": [{"ligand": "H", "count": 1, "distances_Å": {"Zn–H": 1.502}, "bond_order": 0.64, "relaxed_force_constant_N_per_m": 239, "ligand's_intrinsic_charge_e": -0.46}, {"ligand": "NMe2", "count": 1, "distances_Å": {"Zn–N": 1.802}, "bond_order": 0.44, "relaxed_force_constant_N_per_m": 354, "ligand's_intrinsic_charge_e": -0.71}], "angles_degrees": {"H–Zn–N": [180]}, "centre's_charge_e": {"intrinsic": 1.17, "Bader": 0.87}, "dipole_moment_D": 0.22, "highest_filled_level_eV": -5.73, "orbital_gap_eV": 5.27, "zero_point_energy_kJ_per_mol": 230.2, "entropy_at_298_K_J_per_mol_K": 323, "strongest_harmonic_infrared_bands_[cm⁻¹,km/mol]": [[1018, 88], [1239, 71], [2022, 111], [2953, 256], [2975, 133]], "atoms_Å": "Zn 0.000 0.000 0.000; H 0.583 -1.320 0.418; C -1.172 1.873 -1.823; N -0.698 1.585 -0.497; C -0.848 2.706 0.391; H -1.054 1.011 -2.485; H -0.628 2.714 -2.281; H -2.240 2.143 -1.828; H -1.901 3.014 0.488; H -0.289 3.587 0.040; H -0.486 2.471 1.395"}}, {"species": "ZnH2", "name": "zinc dihydride", "formula": "H2Zn", "spin": "singlet", "starts_relaxed": {"by the learned potential": 8, "by DFT, until clearly higher": 3}, "in_PBE0-D3(BJ)": {"bonds_to_the_centre": [{"ligand": "H", "count": 2, "distances_Å": {"Zn–H": 1.527}, "bond_order": 0.51, "relaxed_force_constant_N_per_m": 222, "ligand's_intrinsic_charge_e": -0.51}], "angles_degrees": {"H–Zn–H": [180]}, "centre's_charge_e": {"intrinsic": 1.02, "Bader": 0.73}, "dipole_moment_D": 0.0, "highest_filled_level_eV": -8.05, "orbital_gap_eV": 7.32, "zero_point_energy_kJ_per_mol": 31.2, "entropy_at_298_K_J_per_mol_K": 201, "strongest_harmonic_infrared_bands_[cm⁻¹,km/mol]": [[662, 300], [1944, 315]], "atoms_Å": "Zn 0.000 0.000 0.000; H 1.428 -0.131 0.524; H -1.428 0.131 -0.524"}}, {"species": "MeN=CH2", "name": "N-methylmethanimine", "formula": "C2H5N", "smiles": "C=NC", "spin": "singlet"}], "run_times": ["search over shapes, conformers and spins, with the learned potential OrbMol-v2, 3 runs (3 to 11 atoms): 14 to 30 s each on 4 vCPUs (AMD EPYC, Intel Xeon).", "PBE0-D3(BJ) relaxations and vibrations, in the DFT code, 3 runs (3 to 11 atoms): 23 to 109 s each on 4 vCPUs (AMD EPYC).", "single points in four functionals, with PBE0's charges and bond orders, in the DFT code, 4 runs (3 to 11 atoms): 10 to 97 s each on 4 vCPUs (AMD EPYC).", "CCSD(T) in a triple-zeta basis, and MP2 in a quadruple-zeta one, in the DFT code, 2 runs (11 atoms): 41 to 45 s each on 16 vCPUs (AMD EPYC).", "CCSD(T) in a triple-zeta basis, and MP2 in a quadruple-zeta one, in the DFT code (3 atoms): 8 s on 4 vCPUs (AMD EPYC).", "CCSD(T) in a triple-zeta basis, and MP2 in a quadruple-zeta one, in the DFT code (8 atoms): 6 s on 8 vCPUs (AMD EPYC).", "search for the saddle point, with the learned potential OrbMol-v2 (11 atoms): 105 s on 4 vCPUs (Intel Xeon).", "PBE0-D3(BJ) saddle search and vibrations, in the DFT code (11 atoms): 270 s on 4 vCPUs (AMD EPYC)."]}